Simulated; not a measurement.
{"material": "Ta(110) on Al₂O₃(100) (β-gallia structure)", "family": "metal films on oxides and halides", "design": {"metal": "Ta(110)", "substrate": "theta-Al2O3(100)"}, "interface": "Ta(110) on Al₂O₃(100) (β-gallia structure)", "metal_structure": "bcc", "model": "A clean film on a clean face, at 0 K. It is strained to a common cell with at least six of its atoms to a layer, and never to a smaller one or a multiple of that, even where the two lattices match, so it usually meets the face at many different sites. The work of adhesion is the work to part them, or twice the metal's surface energy if that is less. The contact angle follows from it by the Young–Dupré equation.", "method": "r²SCAN+rVV10 with PAW at 450 eV, in the DFT code. The learned potential PET-MAD searched for the face's reconstruction and the film's placing, and DFT relaxed the lowest that it found, with the ceramic's lower half held and the film's outer layers rigid. There is no dipole correction. Each material's crystal and surface energy, and an insulator's band edges, were calculated once beforehand, and aren't among this design's timed runs.", "check_against_measurements": {"summary": "The work of adhesion was compared with published wetting, mostly read at second hand (Harding 1970, Ogino 1973, Li 1992, Gladkikh 2015, and others). Nearly all is of liquid drops, whose works were divided by 0.78, the median ratio of the liquids' measured tensions to the calculated surface energies. On 46 pairs, changes were 0.73 J/m² off, against 0.84 for predicting none, but changes of substrate alone were no better than predicting none, and Fe, Co and Ni on silica came out about 1 J/m² too low. So the least change is supported only for a change of metal. A single contact angle, fitted to all pairs, does better, at 0.60. Pairs that reacted in the laboratory were left out, though some are allowed here, such as Ti on MgO. The angle was not scored, and the height and the barrier are unchecked. Three pairs that were found later, on Y₂O₃ and BaTiO₃, were missed by 0.4 to 0.6 J/m², and leave those figures nearly as they are. Only 16 of the listed crystals were compared, so the rest are unchecked, as are films of Sb, Bi and compounds.", "properties": {"work of adhesion": {"bar": "missed, with an error in a change of 0.73 J/m² where at most 0.45 was allowed, and 73% of signs right where 80% were needed", "least_change_taken_as_resolved": "0.8 J/m²"}}, "failed": {"a work of adhesion's change between two substrates": "an error in a change of 0.68 J/m², against a bar of 0.45 and 0.60 for predicting no change"}}, "known_limit": "The work to part is the strained film's, while the metal's surface energy is the unstrained one. The contact angle, the cap on the work of adhesion and any interface energy therefore mix the two, and may be biased where the strain changes the film's area by over 5%, as it does in this cell. The size of that bias wasn't calculated.", "work_of_adhesion_J_per_m2": 0.79, "work_to_part_J_per_m2": 0.79, "work_to_part_before_sides_relax_J_per_m2": 1.16, "work_to_part_by_PET_MAD_J_per_m2": 0.46, "contact_angle_degrees": 136, "metal_surface_energy_J_per_m2": 2.86, "ceramic_surface_energy_mean_of_both_faces_J_per_m2": 1.01, "first_layer_above_highest_ceramic_atom_angstrom": 2.43, "first_layer_to_nearest_ceramic_atom": {"Ta–O": {"least_angstrom": 2.29, "mean_angstrom": 2.73}, "Ta–Al": {"least_angstrom": 2.89, "mean_angstrom": 3.18}}, "in_the_top_angstrom_of_a_cell_of_the_bare_face": "2 O and 2 Al", "area_angstrom2": 65.2, "film_principal_strains": [0.0051, -0.0613], "angle_as_laid_between_film_shortest_in_plane_bond_and_face_shortest_repeat_degrees": 44.0, "k_mesh": [3, 3, 1], "electron_barrier_with_HSE06_edges_eV": 2.12, "ceramic_HSE06_gap_on_its_mesh_eV": 6.62, "barrier_range_over_the_middle_atoms_eV": 0.31, "barrier_definition": "The bulk's HSE06 conduction edge, lined up on the electrostatic potential at the slab's middle atoms, less the slab's r²SCAN+rVV10 Fermi level. The range is the span of those atoms' line-ups. That span is between single sites of a thin, relaxed slab, and isn't the mean's error. In 173 test designs the innermost atoms alone moved the mean by at most about 0.25 eV.", "bulk_HSE06_and_r2SCAN_edges_seconds_on_16_CPUs": 48, "crystals": ["Al₂O₃ is indexed in C2/m, with a = 11.780 Å, b = 2.905 Å, c = 5.611 Å, β = 104.1°, as DFT relaxed it. It started from the Crystallography Open Database's entry 1200005, which PET-MAD relaxed first."], "structure_relaxed_by_PET_MAD": {"cell_angstrom": [[5.81, 5.611, 0.0], [-5.81, 5.611, 0.0], [0.0, 0.0, 30.238]], "elements": ["O", "O", "O", "O", "O", "O", "O", "O", "Al", "Al", "Al", "Al", "Al", "Al", "Al", "Al", "O", "O", "O", "O", "O", "O", "O", "O", "Al", "Al", "Al", "Al", "Al", "Al", "Al", "Al", "O", "O", "O", "O", "O", "O", "O", "O", "O", "O", "O", "O", "O", "O", "O", "O", "Al", "Al", "Al", "Al", "Al", "Al", "Al", "Al", "O", "O", "O", "O", "O", "O", "O", "O", "Al", "Al", "Al", "Al", "Al", "Al", "Al", "Al", "O", "O", "O", "O", "O", "O", "O", "O", "Ta", "Ta", "Ta", "Ta", "Ta", "Ta", "Ta", "Ta", "Ta", "Ta", "Ta", "Ta", "Ta", "Ta", "Ta", "Ta", "Ta", "Ta", "Ta", "Ta", "Ta", "Ta", "Ta", "Ta", "Ta", "Ta", "Ta", "Ta", "Ta", "Ta", "Ta", "Ta", "Ta", "Ta", "Ta", "Ta"], "positions_angstrom": [[-2.905, 8.298, 5.5], [0.0, 2.686, 5.5], [-0.0, 8.298, 5.5], [2.905, 8.298, 5.5], [-2.905, 5.85, 5.529], [0.0, 0.238, 5.529], [-0.0, 5.85, 5.529], [2.905, 5.85, 5.529], [-1.452, 7.078, 5.748], [1.452, 1.467, 5.748], [1.452, 7.078, 5.748], [-1.452, 1.467, 5.748], [2.905, 4.261, 6.349], [-0.0, 4.261, 6.349], [-0.0, 9.872, 6.349], [-2.905, 4.261, 6.349], [4.357, 4.24, 7.364], [1.452, 4.24, 7.364], [-4.357, 4.24, 7.364], [-1.453, 4.24, 7.364], [-1.453, 7.108, 7.562], [1.452, 1.496, 7.562], [1.452, 7.108, 7.562], [-1.453, 1.496, 7.562], [-2.905, 7.07, 8.522], [-0.0, 1.459, 8.522], [-0.0, 7.07, 8.522], [2.905, 7.07, 8.522], [4.357, 4.338, 9.262], [1.452, 4.338, 9.262], [-4.357, 4.338, 9.262], [-1.452, 4.338, 9.262], [2.905, 5.516, 9.298], [0.0, 5.516, 9.298], [0.0, 11.127, 9.298], [-2.905, 5.516, 9.298], [2.905, 2.982, 9.436], [-0.0, 2.982, 9.436], [-0.0, 8.594, 9.436], [-2.905, 2.982, 9.436], [-1.456, 9.772, 11.221], [1.452, 4.164, 11.216], [1.452, 9.775, 11.211], [-1.444, 4.169, 11.212], [-1.45, 7.261, 11.353], [1.46, 1.651, 11.355], [1.44, 7.251, 11.338], [-1.453, 1.645, 11.353], [2.909, 2.824, 11.364], [0.005, 2.819, 11.349], [-0.003, 8.436, 11.357], [-2.911, 2.817, 11.338], [-1.442, 5.698, 12.125], [-4.35, 5.695, 12.127], [1.445, 5.694, 12.124], [4.358, 5.694, 12.136], [-2.89, 5.676, 13.118], [0.008, 0.034, 13.11], [0.001, 5.667, 13.149], [2.889, 5.637, 13.117], [2.912, 2.919, 13.311], [0.009, 2.945, 13.253], [-0.003, 8.517, 13.284], [-2.92, 2.93, 13.211], [-1.439, 8.508, 14.291], [1.438, 2.884, 14.266], [1.471, 8.538, 14.232], [-1.471, 2.863, 14.182], [-2.906, 5.713, 14.984], [0.0, 0.088, 15.007], [0.01, 5.7, 15.016], [2.921, 5.683, 14.984], [-1.398, 6.923, 15.133], [-4.342, 6.925, 15.083], [1.569, 6.997, 15.121], [4.393, 6.917, 14.979], [4.347, 4.456, 15.159], [1.387, 4.438, 15.166], [-4.381, 4.464, 15.106], [-1.584, 4.359, 15.145], [3.659, 9.69, 17.388], [2.185, 7.149, 17.444], [6.824, 10.235, 17.498], [1.609, 11.507, 17.62], [0.356, 9.034, 17.781], [4.822, 12.186, 17.578], [5.439, 7.763, 17.764], [-1.635, 10.866, 17.604], [2.881, 13.999, 17.878], [5.152, 9.961, 19.942], [3.861, 7.462, 19.957], [2.578, 4.974, 19.974], [3.224, 11.826, 19.974], [1.955, 9.336, 19.959], [0.66, 6.845, 19.956], [1.275, 13.709, 20.011], [0.002, 11.208, 19.977], [-1.28, 8.707, 20.014], [3.549, 9.653, 22.407], [2.258, 7.159, 22.407], [6.777, 10.276, 22.407], [1.613, 11.523, 22.407], [0.322, 9.03, 22.407], [4.84, 12.147, 22.407], [5.486, 7.782, 22.407], [-1.615, 10.9, 22.407], [2.904, 14.017, 22.407], [5.163, 9.965, 24.738], [3.872, 7.471, 24.738], [2.581, 4.977, 24.738], [3.226, 11.835, 24.738], [1.936, 9.341, 24.738], [0.644, 6.847, 24.738], [1.29, 13.706, 24.738], [-0.001, 11.212, 24.738], [-1.292, 8.718, 24.738]]}, "structure_relaxed_by_DFT": {"cell_angstrom": [[5.81, 5.611, 0.0], [-5.81, 5.611, 0.0], [0.0, 0.0, 30.238]], "elements": ["O", "O", "O", "O", "O", "O", "O", "O", "Al", "Al", "Al", "Al", "Al", "Al", "Al", "Al", "O", "O", "O", "O", "O", "O", "O", "O", "Al", "Al", "Al", "Al", "Al", "Al", "Al", "Al", "O", "O", "O", "O", "O", "O", "O", "O", "O", "O", "O", "O", "O", "O", "O", "O", "Al", "Al", "Al", "Al", "Al", "Al", "Al", "Al", "O", "O", "O", "O", "O", "O", "O", "O", "Al", "Al", "Al", "Al", "Al", "Al", "Al", "Al", "O", "O", "O", "O", "O", "O", "O", "O", "Ta", "Ta", "Ta", "Ta", "Ta", "Ta", "Ta", "Ta", "Ta", "Ta", "Ta", "Ta", "Ta", "Ta", "Ta", "Ta", "Ta", "Ta", "Ta", "Ta", "Ta", "Ta", "Ta", "Ta", "Ta", "Ta", "Ta", "Ta", "Ta", "Ta", "Ta", "Ta", "Ta", "Ta", "Ta", "Ta"], "positions_angstrom": [[-2.905, 8.298, 5.5], [0.0, 2.686, 5.5], [0.0, 8.298, 5.5], [2.905, 8.298, 5.5], [-2.905, 5.85, 5.529], [0.0, 0.238, 5.529], [0.0, 5.85, 5.529], [2.905, 5.85, 5.529], [-1.452, 7.078, 5.748], [1.452, 1.467, 5.748], [1.452, 7.078, 5.748], [-1.452, 1.467, 5.748], [2.905, 4.261, 6.349], [-0.0, 4.261, 6.349], [-0.0, 9.872, 6.349], [-2.905, 4.261, 6.349], [4.357, 4.24, 7.364], [1.452, 4.24, 7.364], [-4.357, 4.24, 7.364], [-1.453, 4.24, 7.364], [-1.453, 7.108, 7.562], [1.452, 1.496, 7.562], [1.452, 7.108, 7.562], [-1.453, 1.496, 7.562], [-2.905, 7.07, 8.522], [-0.0, 1.459, 8.522], [-0.0, 7.07, 8.522], [2.905, 7.07, 8.522], [4.357, 4.338, 9.262], [1.452, 4.338, 9.262], [-4.357, 4.338, 9.262], [-1.452, 4.338, 9.262], [2.905, 5.516, 9.298], [0.0, 5.516, 9.298], [0.0, 11.127, 9.298], [-2.905, 5.516, 9.298], [2.905, 2.982, 9.436], [0.0, 2.982, 9.436], [0.0, 8.594, 9.436], [-2.905, 2.982, 9.436], [-1.457, 9.774, 11.2], [1.451, 4.168, 11.199], [1.451, 9.774, 11.191], [-1.443, 4.172, 11.193], [-1.45, 7.252, 11.324], [1.459, 1.646, 11.325], [1.441, 7.243, 11.313], [-1.452, 1.64, 11.32], [2.908, 2.819, 11.376], [0.003, 2.817, 11.361], [-0.003, 8.429, 11.368], [-2.911, 2.81, 11.347], [-1.44, 5.699, 12.126], [-4.351, 5.696, 12.116], [1.443, 5.695, 12.128], [4.354, 5.696, 12.127], [-2.893, 5.665, 13.095], [0.006, 0.037, 13.084], [0.0, 5.668, 13.144], [2.892, 5.647, 13.103], [2.91, 2.926, 13.271], [0.005, 2.955, 13.228], [-0.005, 8.518, 13.251], [-2.917, 2.932, 13.189], [-1.443, 8.513, 14.262], [1.439, 2.899, 14.239], [1.468, 8.543, 14.205], [-1.47, 2.878, 14.171], [-2.914, 5.716, 14.941], [0.002, 0.099, 14.953], [0.03, 5.738, 15.003], [2.925, 5.699, 14.956], [-1.423, 6.921, 15.078], [-4.339, 6.932, 15.034], [1.557, 7.004, 15.087], [4.398, 6.933, 14.96], [4.346, 4.461, 15.127], [1.409, 4.451, 15.137], [-4.396, 4.463, 15.082], [-1.607, 4.354, 15.157], [3.649, 9.672, 17.355], [2.214, 7.145, 17.468], [6.818, 10.218, 17.475], [1.594, 11.498, 17.62], [0.376, 9.034, 17.719], [4.818, 12.179, 17.574], [5.43, 7.736, 17.71], [-1.606, 10.844, 17.586], [2.885, 13.982, 17.808], [5.168, 9.956, 19.93], [3.871, 7.473, 19.976], [2.59, 4.989, 19.966], [3.224, 11.798, 19.979], [1.946, 9.31, 19.972], [0.651, 6.822, 19.956], [1.284, 13.702, 20.024], [0.001, 11.203, 19.994], [-1.28, 8.698, 20.022], [3.553, 9.641, 22.368], [2.262, 7.147, 22.368], [6.78, 10.264, 22.368], [1.616, 11.512, 22.368], [0.325, 9.018, 22.368], [4.844, 12.135, 22.368], [5.49, 7.771, 22.368], [-1.611, 10.888, 22.368], [2.908, 14.005, 22.368], [5.167, 9.953, 24.698], [3.876, 7.459, 24.698], [2.585, 4.965, 24.698], [3.23, 11.823, 24.698], [1.939, 9.329, 24.698], [0.648, 6.835, 24.698], [1.294, 13.694, 24.698], [0.003, 11.2, 24.698], [-1.288, 8.706, 24.698]]}, "run_times": ["search of a film's placings with PET-MAD (116 atoms): 77 s on 16 vCPUs (Intel Xeon).", "r²SCAN+rVV10 relaxation of a slab, 5 runs (36 to 116 atoms): 42 to 163 s each on 16 vCPUs (AMD EPYC, Intel Xeon).", "r²SCAN+rVV10 levels of a slab (116 atoms): 54 s on 16 vCPUs (AMD EPYC)."]}